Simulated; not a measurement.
{"formula": "TiMn3Pt12", "space_group": "P4/mmm", "property": "Bader charges", "method": {"name": "r²SCAN, with Bader's analysis of the density", "program": "our DFT code", "known_error": "In our tests on over 100 crystals, our DFT code's and VASP's mean charges of an element differed by 0.01 e in the median, and by about 0.3 e at most, in perchlorates, where our DFT code's match a calculation with all the electrons."}, "notes": ["Sites are numbered by element in the order of the structure's list, and are given only where an element's atoms differ by 0.05 e or more.", "A Bader charge is not an oxidation state: in a salt it's usually smaller, and in an alloy it also counts how the atoms share the space.", "Our own script averages the atoms' charges, and gives any maximum of the density on a bond between two like atoms of a non-metal or metalloid to those atoms.", "Electrons between the atoms, as in an electride, count as an atom's unless the density has a maximum there.", "The values leave out spin–orbit coupling.", "The remaining notes are on the crystal's structure and ground state.", "r²SCAN can give a metal moments that are too large, or that the real one lacks, and can choose the wrong order."], "values": {"mean_charges_e": {"Ti": 1.7, "Mn": 1.12, "Pt": -0.42}, "charges_of_unlike_sites_e": {"Pt1": -0.51, "Pt2": -0.37, "Pt3": -0.4, "Pt4": -0.46, "Pt5": -0.38}, "mean_basin_volumes_Å3": {"Ti": 8.6, "Mn": 9.6, "Pt": 16.8}}, "structure": {"cell": {"a": 3.914, "c": 15.642}, "sites": [["Ti", "1a", 0, 0, 0], ["Mn", "1b", 0, 0, 0.5], ["Mn", "2g", 0, 0, 0.252], ["Pt", "1c", 0.5, 0.5, 0], ["Pt", "1d", 0.5, 0.5, 0.5], ["Pt", "2h", 0.5, 0.5, 0.2493], ["Pt", "4i", 0, 0.5, 0.1231], ["Pt", "4i", 0, 0.5, 0.3752]], "relaxed_in": "r²SCAN", "starting_structure": "a calculated one from the Alexandria database"}, "ground_state": {"method": "r²SCAN", "program": "our DFT code", "energy_above_hull_meV_per_atom": 3, "magnetic_order": "ferromagnetic"}, "run_times": {"this_property": ["Our DFT code, r²SCAN single point with Bader charges (16 atoms, 1,152 k-points, spin-polarised): 1.9 min on 16 vCPUs (AMD EPYC)."]}}